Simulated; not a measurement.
{"series": "CoH(PF3)3*, on the clean faces of conductors", "what_changes": "the face", "about": "These values are gathered from the members' own records, and the series may have further members that aren't given here. A pair of members is compared in the methods that have both. The methods disagree on it if two put it in opposite orders, each by more than any stated margin, and it's otherwise too close to tell if one is within that margin. Signs are counted likewise. A percentage is null where the mean size is within the margin. Agreement between methods doesn't show that they're right.", "quantities": [{"quantity": "the energy of Co(solid) + 9 HF(g) + 3 PH3(g) → CoH(PF3)3* + 8.5 H2(g), in eV", "methods_and_checks": ["Plane-wave PAW DFT. rev-vdW-DF2 made the structures and vibrations, from starts that learned potentials proposed, and r²SCAN+rVV10, optB88-vdW and RPBE are single points on those structures. optB88-vdW is close kin to rev-vdW-DF2, so their agreement shows little, and RPBE has no dispersion, so it binds large fragments too weakly. A star marks what is adsorbed. Each fragment is alone in its cell on a clean face, where a film that grows is crowded and rough. Energies are electronic, with no zero-point energy unless they say so. Against 9 binding energies of H, O and small molecules on Ru, Rh and Ir, derived from measurements, the mean absolute error was 0.33 eV (29% of the mean size) in rev-vdW-DF2, 0.49 (43%) in r²SCAN+rVV10, 0.33 (29%) in optB88-vdW and 0.29 (25%) in RPBE. In rev-vdW-DF2, all of them were too strong. RPBE's error is mostly that of NH₃ and two alkanes, which it binds too weakly or not at all. In rev-vdW-DF2, 7 differences between them of over 0.2 eV (0.61 on average) were 25% off, and 100% had the right sign. So rev-vdW-DF2 missed our pass mark (0.2 eV and 25%, with differences under 50% off and 85% right in sign). Trends between faces are barely tested. No measured case had a halogen, a precursor or a large ligand, or was on Mo or a compound. In all 26 whole reactions that were checked against tabulated enthalpies (of metal halides, carbonyls and RuO₄), all four methods put the way from the gaseous precursor to the film too far uphill, by a mean 1.6 to 1.9 eV a molecule (47% to 57% of the mean size). Their spread doesn't show this error, and how it's shared among the steps is unknown."], "members": [{"member": "Co(0001)", "note": "In DFT 1 of its 4 starts didn't stay whole, and the lowest of those became CoH(PF3)2* + PF3*, so this minimum may be a high and short-lived one, whose energy is no guide to how strongly the face binds it.", "rev-vdW-DF2": -7.58, "r²SCAN+rVV10": -8.37, "optB88-vdW": -8.05, "RPBE": -4.44}, {"member": "CoSi(100)", "note": "It has a moment, but r²SCAN+rVV10 would make the whole slab a magnet. So that method ran without spin, and its energy includes rev-vdW-DF2's change with spin, of -0.00 eV.", "rev-vdW-DF2": -7.73, "r²SCAN+rVV10": -8.51, "optB88-vdW": -8.19, "RPBE": -4.67}, {"member": "CoSi₂(110)", "rev-vdW-DF2": -7.74, "r²SCAN+rVV10": -8.66, "optB88-vdW": -8.14, "RPBE": -4.73}, {"member": "CoSi₂(111)", "rev-vdW-DF2": -7.02, "r²SCAN+rVV10": -7.67, "optB88-vdW": -7.47, "RPBE": -4.16}], "agreement": {"margin": 0.05, "all methods but RPBE": {"on_each_member's_sign": {"agree": 4, "disagree": 0}, "on_each_pair's_order": {"agree": 5, "disagree": 0, "too_close_to_tell": 1}}, "all methods": {"on_each_member's_sign": {"agree": 4, "disagree": 0}, "on_each_pair's_order": {"agree": 5, "disagree": 0, "too_close_to_tell": 1}}, "r²SCAN+rVV10 against rev-vdW-DF2": {"on_each_member's_sign": {"agree": 4, "disagree": 0}, "on_each_pair's_order": {"agree": 5, "disagree": 0, "too_close_to_tell": 1}, "mean_difference": -0.785, "mean_absolute_difference_as_percent_of_the_mean_size": 10.4, "mean_absolute_difference_in_changes_between_members_as_percent_of_their_mean_size": 35.5}, "optB88-vdW against rev-vdW-DF2": {"on_each_member's_sign": {"agree": 4, "disagree": 0}, "on_each_pair's_order": {"agree": 5, "disagree": 0, "too_close_to_tell": 1}, "mean_difference": -0.445, "mean_absolute_difference_as_percent_of_the_mean_size": 5.9, "mean_absolute_difference_in_changes_between_members_as_percent_of_their_mean_size": 9.5}, "RPBE against rev-vdW-DF2": {"on_each_member's_sign": {"agree": 4, "disagree": 0}, "on_each_pair's_order": {"agree": 5, "disagree": 0, "too_close_to_tell": 1}, "mean_difference": 3.02, "mean_absolute_difference_as_percent_of_the_mean_size": 40.1, "mean_absolute_difference_in_changes_between_members_as_percent_of_their_mean_size": 38.5}}}]}